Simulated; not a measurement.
{"formula": "SrSnSiO5", "space_group": "C2/c", "property": "Raman spectrum", "method": {"name": "harmonic modes at Γ, from force constants, Born charges and Raman tensors by perturbation theory in r²SCAN, with Placzek's formula for a powder's areas at 532 nm and 300 K, off resonance", "program": "The DFT code, with our own scripts for the modes, their symmetries and their areas", "known_error": "In our tests on 40 insulators, half of 110 measured Raman lines were met within 1.4%, and nine in ten within 7%; the line of largest area was the one that is measured strongest in 8 of 10 crystals (whose spectra we took from memory), and no efficiency was set against a measured one."}, "notes": ["Strongest means of largest area. Widths aren't calculated, and a narrow line may stand taller.", "Only a few kinds of bond are examined in naming a mode's motion, so it may also stretch others.", "The values leave out spin–orbit coupling.", "The remaining notes are on the crystal's structure and ground state.", "The gap in r²SCAN is typically 20 to 30% too narrow, by our tests."], "structure": {"cell": {"a": 6.823, "b": 9.149, "c": 7.228, "beta": 113.55}, "sites": [["Sr", "4e", 0, 0.3383, 0.25], ["Sn", "4a", 0, 0, 0], ["Si", "4e", 0, 0.686, 0.25], ["O", "4e", 0, 0.079, 0.25], ["O", "8f", 0.1, 0.2109, 0.6223], ["O", "8f", 0.1796, 0.4239, 0.9085]], "relaxed_in": "r²SCAN", "starting_structure": "a calculated one from the Alexandria database"}, "values": {"lines_allowed_by_symmetry": 21, "strongest_line_cm-1": 308, "strongest_line_percent_of_area": 33, "strongest_line_efficiency_1e-9_per_cm_per_sr": 59, "total_efficiency_1e-9_per_cm_per_sr": 180, "lines": [{"frequency_cm-1": 51, "symmetry": "Bg", "area_percent_of_strongest": "<1", "kinetic_energy_and_motion": "Sr 94%"}, {"frequency_cm-1": 99, "symmetry": "Bg", "area_percent_of_strongest": 9, "kinetic_energy_and_motion": "O 84%"}, {"frequency_cm-1": 150, "symmetry": "Ag", "area_percent_of_strongest": 21, "kinetic_energy_and_motion": "Sr 68%, O 25%"}, {"frequency_cm-1": 161, "symmetry": "Bg", "area_percent_of_strongest": 1, "kinetic_energy_and_motion": "Sr 89%"}, {"frequency_cm-1": 218, "symmetry": "Bg", "area_percent_of_strongest": 7, "kinetic_energy_and_motion": "O 92%; turns SiO₄ groups"}, {"frequency_cm-1": 256, "symmetry": "Ag", "area_percent_of_strongest": 7, "kinetic_energy_and_motion": "O 61%, Sr 30%"}, {"frequency_cm-1": 276, "symmetry": "Bg", "area_percent_of_strongest": "<1", "kinetic_energy_and_motion": "O 79%, Si 20%"}, {"frequency_cm-1": 295, "symmetry": "Bg", "area_percent_of_strongest": 4, "kinetic_energy_and_motion": "O 62%, Si 33%; shifts SiO₄ groups"}, {"frequency_cm-1": 308, "symmetry": "Ag", "area_percent_of_strongest": 100, "kinetic_energy_and_motion": "O 87%; turns SiO₄ groups"}, {"frequency_cm-1": 322, "symmetry": "Bg", "area_percent_of_strongest": 3, "kinetic_energy_and_motion": "O 98%; turns SiO₄ groups"}, {"frequency_cm-1": 363, "symmetry": "Ag", "area_percent_of_strongest": 16, "kinetic_energy_and_motion": "O 98%; bends SiO₄ groups"}, {"frequency_cm-1": 427, "symmetry": "Ag", "area_percent_of_strongest": 16, "kinetic_energy_and_motion": "O 99%; bends SiO₄ groups"}, {"frequency_cm-1": 487, "symmetry": "Ag", "area_percent_of_strongest": 28, "kinetic_energy_and_motion": "O 92%"}, {"frequency_cm-1": 526, "symmetry": "Bg", "area_percent_of_strongest": 1, "kinetic_energy_and_motion": "O 78%, Si 21%; bends SiO₄ groups"}, {"frequency_cm-1": 532, "symmetry": "Bg", "area_percent_of_strongest": "<1", "kinetic_energy_and_motion": "O 81%, Si 19%; bends SiO₄ groups"}, {"frequency_cm-1": 552, "symmetry": "Ag", "area_percent_of_strongest": 64, "kinetic_energy_and_motion": "O 81%, Si 18%; bends SiO₄ groups"}, {"frequency_cm-1": 740, "symmetry": "Bg", "area_percent_of_strongest": 3, "kinetic_energy_and_motion": "O 86%; stretches Sn–O"}, {"frequency_cm-1": 837, "symmetry": "Bg", "area_percent_of_strongest": 8, "kinetic_energy_and_motion": "O 57%, Si 43%; stretches Si–O antisymmetrically"}, {"frequency_cm-1": 854, "symmetry": "Ag", "area_percent_of_strongest": 2, "kinetic_energy_and_motion": "O 81%, Si 19%; stretches Si–O"}, {"frequency_cm-1": 865, "symmetry": "Ag", "area_percent_of_strongest": 7, "kinetic_energy_and_motion": "O 76%, Si 24%; stretches Si–O"}, {"frequency_cm-1": 941, "symmetry": "Bg", "area_percent_of_strongest": 3, "kinetic_energy_and_motion": "O 70%, Si 30%; stretches Si–O antisymmetrically"}], "optical_modes_by_where_symmetry_allows_them": {"Raman": "9Ag + 12Bg", "infrared": "11Au + 13Bu"}, "mean_electronic_permittivity": 3.22}, "ground_state": {"method": "r²SCAN", "program": "dft", "energy_above_hull_meV_per_atom": 7, "magnetic_order": "none"}, "notes_on_the_results": {"notes": ["In the vibration at 308 cm⁻¹, with the largest move of an atom taken as 0.1 Å, the first-order changes of length include 0.00 to +0.03 Å for Sn–O (1.95 to 2.13 Å long, and changing most at 2.12) and −0.03 to +0.02 Å for Sr–O (2.37 to 2.76 Å long, and changing most at 2.53).", "For the three strongest lines, the sites with at least 15% of the kinetic energy are: O3 (75%) in the Ag line at 308 cm⁻¹; O2 (34%), O3 (25%), O1 (21%) and Si (18%) in the Ag line at 552 cm⁻¹; O1 (53%) and O3 (31%) in the Ag line at 487 cm⁻¹. An element's sites are numbered in the structure's order.", "A separate calculation of its harmonic spectrum, by frozen waves, found no imaginary mode at its own wavevectors."]}, "run_times": {"this_property": ["r²SCAN DFPT Γ-point phonons, permittivity and Born charges with their ground state (16 atoms, 48 k-points, further k-points of its own for the field's response): 31 s on 16 vCPUs (AMD EPYC).", "r²SCAN DFPT Raman tensors and χ⁽²⁾ with their ground state (16 atoms, 3×3×3 k-mesh, 4×4×4 k-mesh for the density and further k-points of its own for the field's response): 71 s on 16 vCPUs (Intel Xeon).", "Together these used 27 vCPU-minutes."]}}